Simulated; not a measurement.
{"formula": "NaSi3BO8", "space_group": "P-1", "property": "the elastic constants, and the bulk, shear and Young's moduli, in a hybrid", "method": {"name": "small strains in a hybrid, starting from the crystal as relaxed in PBE0", "program": "dft", "run_in": "PBE0", "as_run": ["The DFT code strained the relaxed crystal in PBE0. Its stresses are corrected for a coarse k-mesh by runs of r²SCAN."], "by_quantity": ["bulk modulus: PBE0, Hill's mean"], "in_general": "The crystal is strained slightly along each independent direction, in the hybrid that relaxed it and its own magnetic order. Each cell's atoms are relaxed on a coarse k-mesh, and r²SCAN's change of stress on a fine one corrects for that, except in a magnetic or correlated insulator, or where a strain nearly closes r²SCAN's gap. The moduli are Hill's means at 0 K. The DFT code relaxes the crystal and each strained cell's atoms, and gives the stresses. Our own scripts combine them and fit the constants."}, "notes": ["The DFT code strained the relaxed crystal in PBE0. Its stresses are corrected for a coarse k-mesh by runs of r²SCAN."], "structure": {"cell": {"a": 6.826, "b": 7.229, "c": 7.464, "alpha": 115, "beta": 100.8, "gamma": 106.98}, "sites": [["Na", "2i", 0.1323, 0.2632, 0.2499], ["Si", "2i", 0.2098, 0.8169, 0.1974], ["Si", "2i", 0.3208, 0.8068, 0.602], ["Si", "2i", 0.3554, 0.5532, 0.8234], ["B", "2i", 0.2223, 0.1759, 0.8513], ["O", "2i", 0.0045, 0.1443, 0.8709], ["O", "2i", 0.2073, 0.7109, 0.3508], ["O", "2i", 0.2122, 0.9477, 0.7442], ["O", "2i", 0.2356, 0.6549, 0.9844], ["O", "2i", 0.2738, 0.2887, 0.7352], ["O", "2i", 0.2763, 0.579, 0.6159], ["O", "2i", 0.3821, 0.306, 0.0703], ["O", "2i", 0.4169, 0.0605, 0.3246]], "relaxed_in": "PBE0", "starting_structure": "a measured one from the Crystallography Open Database"}, "values": {"bulk_modulus_in_GPa": 73, "shear_modulus_in_GPa": 50, "Young's_modulus_in_GPa": 122}, "notes_on_the_results": {"notes": ["Elastic constants in GPa (atoms relaxed under strains of about 1%, x along a and y in the plane of a and b): C₁₁ = 227, C₁₂ = 12.0, C₁₃ = 48.8, C₂₂ = 169, C₂₃ = 41.3, C₃₃ = 114, C₄₄ = 59.8, C₅₅ = 40.2, C₆₆ = 38.2, C₁₄ = −0.5, C₁₅ = 14.7, C₁₆ = 5.5, C₂₄ = −34.7, C₂₅ = 5.5, C₂₆ = −14.1, C₃₄ = −22.8, C₃₅ = 5.1, C₃₆ = 6.1, C₄₅ = −0.2, C₄₆ = 6.4, C₅₆ = −2.8.", "A polycrystal, by Hill's mean: bulk modulus 72.9 GPa, shear modulus 49.9 GPa, Young's modulus 122 GPa, Poisson's ratio 0.22.", "Held at PBE0's lattice and not its own, and with its atoms relaxed, r²SCAN gives a bulk modulus of 71.5 GPa and a shear modulus of 49.5 GPa."]}, "run_times": {"this_calculation": ["r²SCAN relaxation in a fixed cell for the elastic constants, 13 runs (26 atoms, 64 k-points): from 14 s (5 steps) to 60 s (6 steps) on 16 vCPUs, summing to 6.0 min.", "PBE0 relaxation in a fixed cell for the elastic constants, 12 runs (26 atoms, 18 k-points): from 15 s (3 steps) to 32 s (4 steps) on 16 vCPUs, summing to 4.5 min.", "r²SCAN single point for the elastic constants, 12 runs (26 atoms, 18 k-points): 5 to 6 s each on 4 vCPUs (AMD EPYC), summing to 71 s.", "r²SCAN single point for the elastic constants, 12 runs (26 atoms, 64 k-points): 5 to 13 s each on 16 vCPUs, summing to 1.9 min.", "Together these used 3.4 vCPU-hours."]}}